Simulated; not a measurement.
{"formula": "Zr3PbO", "space_group": "Cmcm", "property": "electric field gradients and quadrupole couplings", "method": {"name": "r²SCAN", "program": "dft", "known_error": "In our tests on 74 crystals, 83 quadrupole couplings of various elements lay typically 10% from the measured ones, and within 25% four times in five, though small ones can be far off."}, "notes": ["The gradients are for atoms at rest. Vzz is the tensor's principal value of largest size. A coupling is the size of eQVzz/h, for the isotope's tabulated quadrupole moment Q (Stone, IAEA, INDC(NDS)-0833, 2021). A site's number counts its element's sites in the structure's order.", "Spin–orbit coupling is left out, which can move the gradients at and beside Pb. In our tests it moved some heavy elements' by next to nothing, and Bi's in Bi₂Se₃ by over half.", "We haven't compared a gradient at Pb with measurement, so the known error doesn't cover it."], "caution": "Some of these results are doubtful; see the notes after them.", "values": {"sites": {"Zr1": {"Vzz_1e21_V_per_m2": -8.53, "asymmetry": 0.67, "isotope": "91Zr", "quadrupole_coupling_size_MHz": 36.3, "highest_NQR_line_MHz": 10.1}, "Zr2": {"Vzz_1e21_V_per_m2": -3.49, "asymmetry": 0.61, "isotope": "91Zr", "quadrupole_coupling_size_MHz": 14.9, "highest_NQR_line_MHz": 4.19}, "Pb": {"Vzz_1e21_V_per_m2": 16.3, "asymmetry": 0.88}, "O": {"Vzz_1e21_V_per_m2": 1.4, "asymmetry": 0.99, "isotope": "17O", "quadrupole_coupling_size_MHz": 0.868, "highest_NQR_line_MHz": 0.23}}}, "structure": {"cell": {"a": 3.583, "b": 11.523, "c": 9.04}, "sites": [["Zr", "4c", 0, 0.0422, 0.25], ["Zr", "8f", 0, 0.3748, 0.0385], ["Pb", "4c", 0, 0.7514, 0.25], ["O", "4a", 0, 0, 0]], "relaxed_in": "r²SCAN", "starting_structure": "a calculated one from the Open Quantum Materials Database"}, "ground_state": {"method": "r²SCAN", "program": "dft", "energy_above_hull_meV_per_atom": 120, "magnetic_order": "none"}, "notes_on_the_results": {"notes": ["By Löwdin's projections, O's p orbital along the axis of Vzz holds 1.62 electrons, and the two across it 1.65 each on average. These counts move charge from anions to cations, so they compare only between sites with like neighbours, and to about 0.03 electron. In our tests an imbalance of under 0.2 electron followed the gradient poorly.", "At Zr1, Zr2 and Pb, a coarser mesh of k-points may change the gradient by up to a quarter, or by 0.04 × 10²¹ V/m² where it is small.", "Where the asymmetry is near 1, Vzz's sign and axis say little."]}, "run_times": {"this_property": ["r²SCAN single point with electric field gradients, 2 runs (10 atoms): 15 s (960 k-points) and 22 s (2,304 k-points) on 16 vCPUs (AMD EPYC).", "r²SCAN single point (10 atoms, 576 k-points): 39 s on 4 vCPUs (AMD EPYC).", "Together these used 12 vCPU-minutes."]}}